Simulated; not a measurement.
{"formula": "La2CuTiO6", "space_group": "P2_1/c", "property": "magnetic ordering temperature, exchange couplings and magnons", "method": {"name": "r²SCAN+U (U = 3 eV on Cu and 1.4 eV on Ti) fit to collinear orders' energies, with a classical Monte Carlo", "program": "The DFT code and UppASD 6.0.2", "known_error": "Our tests had too few crystals with such spins to give its error."}, "notes": ["The couplings are from the energies of collinear orders, with the relaxed crystal held. 17 runs were made, in cells of up to 40 atoms. The k-meshes have 16 to 36 points.", "The magnons are from linear spin-wave theory without anisotropy.", "Without a U, this fit gave KCuF₃ five times its measured temperature, so with spins on Cu its temperatures may be far too high.", "The Curie–Weiss temperature is much rougher than an ordering temperature, and can have the wrong sign where couplings compete.", "A coupling's neighbours are the number of such pairs that an atom of its first site has, on average.", "With the same couplings, quantum spins S would have mean-field and Curie–Weiss temperatures (S + 1)/S times as large as these classical ones.", "With a U the couplings and magnons may still be too strong. Classical spins order too low, which can hide that in the temperature.", "The remaining notes are on the crystal's structure and ground state.", "In our tests on ten oxides and oxychlorides of divalent Cu, the gap in r²SCAN with a U missed measured ones by 0.4 eV on average, and was from 1.0 too narrow to 0.4 too wide.", "r²SCAN+U can choose the wrong magnetic order, or give one to a crystal that really has none."], "structure": {"cell": {"a": 5.62, "b": 5.742, "c": 9.466, "beta": 126.04}, "sites": [["La", "4e", 0.2569, 0.0459, 0.7497], ["Cu", "2a", 0, 0, 0], ["Ti", "2d", 0.5, 0, 0.5], ["O", "4e", 0.17, 0.0218, 0.2486], ["O", "4e", 0.2621, 0.6918, 0.0416], ["O", "4e", 0.35, 0.2198, 0.0427]], "relaxed_in": "r²SCAN+U (U = 3 eV on Cu and 1.4 eV on Ti)", "starting_structure": "a calculated one from the Materials Project"}, "values": {"neel_temperature_K": 9.1, "mean_field_temperature_K": 17, "curie_weiss_temperature_K": -15, "model_keeps_the_order": true, "magnon_bandwidth_meV": 9.3, "fastest_magnon_speed_km_per_s": 8.8, "slowest_magnon_speed_km_per_s": 2.4, "mean_spins_with_what_they_induce_μB": {"Cu": 1.0}, "chief_couplings": [{"pair": "Cu–Cu", "distance_Å": 5.54, "neighbours": 4, "spins": "parallel", "J_meV": 0.07}, {"pair": "Cu–Cu", "distance_Å": 5.56, "neighbours": 4, "spins": "opposed", "J_meV": -0.03}, {"pair": "Cu–Cu", "distance_Å": 5.62, "neighbours": 2, "spins": "opposed", "J_meV": -0.03}, {"pair": "Cu–Cu", "distance_Å": 5.74, "neighbours": 2, "spins": "parallel", "J_meV": -0.05}, {"pair": "Cu–Cu", "distance_Å": 7.65, "neighbours": 2, "spins": "opposed", "J_meV": -1.72}, {"pair": "Cu–Cu", "distance_Å": 8.03, "neighbours": 2, "spins": "opposed", "J_meV": -0.24}]}, "ground_state": {"method": "r²SCAN+U", "program": "dft", "energy_above_hull_meV_per_atom": 17, "magnetic_order": "antiferromagnetic"}, "notes_on_the_results": {"notes": ["They are fitted to E = −Σ J e·e over pairs of unit vectors, so a positive J favours parallel spins. There are 6 couplings, out to 8.0 Å, which take in those of longer bonds. The fit misses the energies by 0.01 meV per spin, where those energies span 4.2 meV per spin.", "All of one atom's couplings add up to: Cu +4.27 meV. In such a sum each counts as positive where it favours this order. In the model, parallel spins lie 4.1 meV per spin above this order, with the structure held.", "In the model this order is stable against every small turn, so no spiral, canting or other order lies lower."]}, "run_times": {"this_property": ["r²SCAN+U single point, 16 runs (spin-polarised): from 13 s (20 atoms, 36 k-points) to 45 s (40 atoms, 18 k-points) on 16 vCPUs (AMD EPYC), summing to 6.9 min.", "r²SCAN+U single point (20 atoms, 36 k-points, spin-polarised): 23 s on 4 vCPUs (AMD EPYC).", "UppASD, classical Heisenberg Monte Carlo temperature scan with the model's ground state and spin waves (4 spins and 32 couplings per cell, supercells of some thousands of spins): 29 s on 16 vCPUs (AMD EPYC).", "Together these used 2.0 vCPU-hours."]}}